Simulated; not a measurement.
{"formula": "HfTi3O8", "space_group": "P-1", "property": "dielectric response", "method": {"name": "r²SCAN perturbation theory, at 0 K", "program": "dft", "known_error": "In our tests against measurements, in r²SCAN, electronic permittivities over 5, in transition metals' compounds, were typically 16% too high (12 crystals), and static ones from 20 to 40 were 16% off (20, mostly measured at room temperature)."}, "notes": ["The indices and the reflectance, at normal incidence, hold well below the gap and above the vibrations, and the polarisability is by Clausius and Mossotti's relation. A single permittivity is a mean over directions, and the single index and the reflectance follow from the mean electronic permittivity. The principal indices are listed lowest first, and the birefringence is their spread.", "Tensors have x along a and y in the plane of a and b, and a Born tensor is that of the atom at its site's listed position, with a row for each direction of the field. An element's sites are numbered in the structure's order.", "The listed frequencies are harmonic, at Γ and transverse, with each degenerate set given once. Stability away from Γ wasn't calculated.", "The values leave out spin–orbit coupling.", "The remaining notes are on the crystal's structure and ground state.", "The gap in r²SCAN is typically 20 to 30% too narrow, by our tests."], "caution": "Some of these results are doubtful; see the notes after them.", "values": {"static_permittivity": 28.7, "electronic_permittivity": 6.22, "ionic_permittivity": 22.5, "refractive_index": 2.49, "principal_refractive_indices": [2.406, 2.517, 2.553], "birefringence": 0.147, "reflectance_below_the_gap": 0.183, "electronic_polarisability_Å3_per_formula_unit": 18.6, "static_permittivity_tensor": [[32.2, 4.8, -3.8], [4.8, 22.5, -0.8], [-3.8, -0.8, 31.5]], "electronic_permittivity_tensor": [[6.27, 0.18, -0.02], [0.18, 5.86, 0.01], [-0.02, 0.01, 6.52]], "born_charges_e": [{"site": "Hf", "mean": 5.38, "tensor": [[5.49, 0.08, -0.41], [-0.01, 5.11, 0.37], [-0.31, 0.11, 5.54]]}, {"site": "Ti1", "mean": 5.53, "tensor": [[5.6, -0.14, -0.33], [-0.1, 4.77, 0.27], [-0.18, -0.06, 6.22]]}, {"site": "Ti2", "mean": 5.37, "tensor": [[5.51, 0.22, 0.38], [-0.07, 5.02, -0.35], [0.25, 0.14, 5.59]]}, {"site": "Ti3", "mean": 5.4, "tensor": [[5.77, 0.37, 0.38], [0.63, 4.78, -0.34], [0.27, -0.24, 5.64]]}, {"site": "O1", "mean": -2.56, "tensor": [[-2.51, 0.01, 0.51], [0.09, -2.57, 0.1], [0.49, 0.18, -2.59]]}, {"site": "O2", "mean": -2.64, "tensor": [[-2.57, -0.07, 0.69], [-0.16, -2.49, 0.37], [0.66, 0.54, -2.86]]}, {"site": "O3", "mean": -2.71, "tensor": [[-2.55, 0.06, -0.77], [0.12, -2.56, -0.5], [-0.61, -0.66, -3.02]]}, {"site": "O4", "mean": -2.7, "tensor": [[-2.48, -0.11, -0.49], [-0.07, -2.68, -0.66], [-0.49, -0.64, -2.95]]}, {"site": "O5", "mean": -2.78, "tensor": [[-2.84, 0.02, -1.21], [0.15, -2.6, 1.19], [-1.47, 1.04, -2.9]]}, {"site": "O6", "mean": -2.78, "tensor": [[-3.17, -0.09, 1.49], [-0.14, -2.28, -0.73], [1.68, -0.8, -2.88]]}, {"site": "O7", "mean": -2.83, "tensor": [[-3.15, -0.07, -1.52], [-0.01, -2.19, 0.8], [-1.87, 0.86, -3.15]]}, {"site": "O8", "mean": -2.69, "tensor": [[-3.1, -0.29, 1.29], [-0.44, -2.31, -0.51], [1.59, -0.49, -2.65]]}], "infrared_active_frequencies_cm-1": [110, 135, 150, 179, 188, 221, 239, 243, 267, 278, 286, 298, 309, 314, 348, 361, 372, 377, 404, 421, 464, 490, 495, 501, 536, 539, 580, 586, 619, 658, 736, 745, 816], "permittivity_that_each_adds": [0.79, 1.26, 1.32, 0.28, 0.29, 0.72, 0.4, 0.23, 1.43, 0.78, 1.52, 1.43, 0.66, 1.07, 0.66, 1.43, 3.26, 0.55, 1.84, 0.03, 0.47, 0.16, 0.61, 0.51, 0.21, 0.11, 0.08, 0.24, 0.03, 0.02, 0.14, 0.0, 0.01], "other_optical_frequencies_cm-1": [81, 103, 122, 149, 169, 203, 223, 240, 245, 253, 283, 286, 309, 321, 332, 348, 358, 370, 380, 408, 429, 459, 479, 494, 514, 522, 539, 565, 568, 592, 605, 656, 676, 728, 785, 801], "highest_polar_longitudinal_frequency_cm-1": 842}, "structure": {"cell": {"a": 4.891, "b": 5.16, "c": 9.853, "alpha": 91.16, "beta": 90.99, "gamma": 99.23}, "sites": [["Hf", "2i", 0.2148, 0.2923, 0.228], ["Ti", "2i", 0.2172, 0.2761, 0.7245], ["Ti", "2i", 0.2349, 0.7904, 0.5234], ["Ti", "2i", 0.2372, 0.7901, 0.0265], ["O", "2i", 0.0377, 0.0412, 0.3764], ["O", "2i", 0.0461, 0.0427, 0.8702], ["O", "2i", 0.0598, 0.5562, 0.3781], ["O", "2i", 0.0687, 0.5327, 0.881], ["O", "2i", 0.4231, 0.6312, 0.6524], ["O", "2i", 0.4411, 0.1368, 0.5934], ["O", "2i", 0.4409, 0.6567, 0.1605], ["O", "2i", 0.4441, 0.1448, 0.0863]], "relaxed_in": "r²SCAN", "starting_structure": "an ordered model of a disordered alloy, made by putting other elements into a structure from the Materials Project or the Crystallography Open Database and relaxing it with the learned potential PET-OMat"}, "ground_state": {"method": "r²SCAN", "program": "dft", "energy_above_hull_meV_per_atom": 50, "magnetic_order": "none"}, "notes_on_the_results": {"notes": ["The k-mesh may be coarse for the vibrations. It wasn't refined further, since a small error in their forces would change the static permittivity by under 4%.", "Of the 22.5 that the ions add to the mean permittivity, 3.26 comes from the vibration at 372 cm⁻¹ (kinetic energy 64% O and 33% Ti) and 1.84 from that at 404 cm⁻¹ (85% O and 15% Ti). The lowest vibration that adds 0.1 or more is at 110 cm⁻¹ (48% Ti and 46% O), and adds 0.79. The polar vibrations' mean frequency, weighted by what each adds and taken over inverse squares, is 243 cm⁻¹.", "The lowest optical vibration's kinetic energy is 60% Hf, 25% O and 15% Ti, and the highest one's 79% O and 21% Ti.", "The structure's symmetry forbids piezoelectricity."]}, "run_times": {"this_property": ["r²SCAN DFPT Γ-point phonons, permittivity and Born charges with their ground state (24 atoms, 64 k-points, 64-point k-mesh for the density and further k-points of its own for the field's response): 1.7 min on 16 vCPUs (AMD EPYC)."]}}